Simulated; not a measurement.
{"formula": "CoPd4Pt5", "space_group": "P4/mmm", "property": "Bader charges", "method": {"name": "r²SCAN, with Bader's analysis of the density", "program": "our DFT code", "known_error": "In our tests on over 100 crystals, our DFT code's and VASP's mean charges of an element differed by 0.01 e in the median, and by about 0.3 e at most, in perchlorates, where our DFT code's match a calculation with all the electrons."}, "notes": ["Sites are numbered by element in the order of the structure's list, and are given only where an element's atoms differ by 0.05 e or more.", "A Bader charge is not an oxidation state: in a salt it's usually smaller, and in an alloy it also counts how the atoms share the space.", "Our own script averages the atoms' charges, and gives any maximum of the density on a bond between two like atoms of a non-metal or metalloid to those atoms.", "Electrons between the atoms, as in an electride, count as an atom's unless the density has a maximum there.", "The values leave out spin–orbit coupling.", "The remaining notes are on the crystal's structure and ground state.", "r²SCAN puts the magnetic metals Cr, Fe and Co too low in energy beside many of their compounds, so one that has been made can seem unstable, most of all where that element is among its competing phases.", "r²SCAN can give a metal moments that are too large, or that the real one lacks, and can choose the wrong order."], "structure": {"cell": {"a": 2.742, "c": 19.604}, "sites": [["Co", "1a", 0, 0, 0], ["Pd", "2g", 0, 0, 0.1943], ["Pd", "2g", 0, 0, 0.3983], ["Pt", "1d", 0.5, 0.5, 0.5], ["Pt", "2h", 0.5, 0.5, 0.0903], ["Pt", "2h", 0.5, 0.5, 0.2968]], "relaxed_in": "r²SCAN", "starting_structure": "a calculated one from the Alexandria database"}, "values": {"mean_charges_e": {"Co": 0.65, "Pd": 0.12, "Pt": -0.23}, "charges_of_unlike_sites_e": {"Pt1": -0.14, "Pt2": -0.37, "Pt3": -0.14}, "mean_basin_volumes_Å3": {"Co": 9.7, "Pd": 14.0, "Pt": 16.4}}, "ground_state": {"method": "r²SCAN", "program": "our DFT code", "energy_above_hull_meV_per_atom": 10, "magnetic_order": "ferromagnetic"}, "run_times": {"this_property": ["Our DFT code, r²SCAN single point with Bader charges (10 atoms, 676 k-points, spin-polarised): 45 s on 16 vCPUs (AMD EPYC)."]}}